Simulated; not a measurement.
{"formula": "Ba2MgF6", "space_group": "I4/mmm", "property": "spin–orbit splittings at the band edges", "method": {"name": "r²SCAN with spin–orbit coupling", "program": "dft", "known_error": "In our tests on 11 semiconductors with no atom heavier than tellurium, r²SCAN's split-off energies were typically 5% under the measured ones (in Carrier and Wei, arXiv:cond-mat/0403409), while its gaps are usually too narrow, and its spin splittings have had only one test against measurement (Sakano et al., arXiv:1205.3005)."}, "notes": ["The bands, and so the gap, were made self-consistent with spin–orbit coupling, with no atom moved.", "The crystal has an inversion, which with time reversal keeps every level twofold, so no band's spins are split.", "Coordinates of k are in the reciprocal axes of the conventional cell.", "The remaining notes are on the crystal's structure and ground state.", "The gap of a halide in r²SCAN is typically 25 to 35% too narrow, by our tests."], "values": {"r²SCAN_gap_without_the_coupling_eV": 7.63, "r²SCAN_gap_with_the_coupling_eV": 7.6, "valence_top_at": "Γ", "conduction_bottom_at": "zone-boundary point k = (0, 0, 1)", "valence_spin_splitting_meV": 0, "valence_spin_splitting_coefficient_α_eV_Å": 0, "conduction_spin_splitting_meV": 0, "conduction_spin_splitting_coefficient_α_eV_Å": 0}, "structure": {"cell": {"a": 4.034, "c": 16.385}, "sites": [["Ba", "4e", 0, 0, 0.3495], ["Mg", "2a", 0, 0, 0], ["F", "4c", 0, 0.5, 0], ["F", "4d", 0, 0.5, 0.25], ["F", "4e", 0, 0, 0.1174]], "relaxed_in": "r²SCAN", "starting_structure": "a calculated one, made by putting other elements into a structure from the Materials Project or the Crystallography Open Database and relaxing it with the learned potential PET-OMat"}, "ground_state": {"method": "r²SCAN", "program": "dft", "energy_above_hull_meV_per_atom": 7, "magnetic_order": "none"}, "notes_on_the_results": {"notes": ["Without the coupling, neither edge is a threefold level that lies clear of the other bands, so no split-off energy is given."]}, "run_times": {"this_property": ["r²SCAN+SOC single point with band energies (9 atoms, 64 k-points, with a search for the band edges over many further k-points): 10 s on 16 vCPUs (AMD EPYC)."]}}